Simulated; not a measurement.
{"material": "TiIr₃ on ZnS(110)", "family": "metallic compounds on III–V and II–VI semiconductors", "design": {"semiconductor": "ZnS", "face": "(110)", "contact": "TiIr3"}, "name": "TiIr₃ on ZnS(110)", "semiconductor": "ZnS", "semiconductor_face": "(110)", "contact": "TiIr3", "contact_structure": "relaxed from COD 1523588", "contact_space_group": "Pm-3m", "spin": "none, so any magnetic order is left out", "terminating_element": null, "segregated_element": null, "method": "Periodic cells of alternating semiconductor and contact, each with two interfaces and its own orientation of the contact, which takes the strain. The learned potential PET-MAD chose each cell's endings and arrangement. Our DFT code then relaxed all but the semiconductor's middle in r²SCAN (PAW, 480 eV). A barrier joins r²SCAN's Fermi level to the bulk's HSE06 band edges through the electrostatic potential in that middle, with spin–orbit coupling in the valence edge. It and the interface energy are means of the cell's two interfaces. The interface energy is against the bulk semiconductor and the strained contact, whose strain energy is the learned potential's, at the chemical potentials given, which are in the middle of any range that is left free, and against the pure element for any added atoms. That with no reservoir has each cell at the potentials that favour it least, of those that the two crystals allow. A relaxation has settled once its forces are under 0.12 eV/Å and the next step promises under 0.03 eV, or once they are under 0.35 eV/Å and two steps have gained under 0.03 eV.", "check_against_measurements": {"summary": "This method failed its comparison with measurements on such contacts. Against 47 published barriers of cleanly laid contacts on III–V crystals, nearly all pure metals and two on an antimony-covered face, it was 0.30 eV off (root mean square), and 0.19 eV too low on average. The difference between two contacts on one crystal was 0.22 eV off, which is worse than the 0.17 eV of predicting none, though the difference between two semiconductors under one metal did beat that. These compounds, the ordered alloys and interface energies are unchecked. So these values are this method's, and aren't known to be a real contact's.", "properties": {}}, "notes": ["every interface is clean and at 0 K; the search lets the outer 3 to 4 Å of each crystal mix, which for a reactive metal can take up most or all of the contact, as that may be only 11 Å thick", "the search is short and can miss the lowest arrangement, and the barriers have no image lowering or band bending", "the k-mesh is shifted to leave out the zone's centre, so states at a band's very edge aren't sampled; a negative barrier means that the Fermi level lies in the band, and its size is rough", "VASP supplied the band edges' small steps from the k-mesh to the true extrema, and the spin–orbit shift", "the comparison with measurements above has no II–VI crystal; in a separate one, electron barriers on ZnS, ZnTe and CdTe were nearly 0.4 eV too low"], "caution": "Some of these results are doubtful; see the notes after them.", "electron_barrier_eV": 1.45, "hole_barrier_eV": 1.91, "hse06_band_gap_eV": 3.36, "interface_energy_J_per_m2": 1.12, "interface_energy_with_no_reservoir_J_per_m2": 2.75, "values_are": "means over the cells", "cells_without_a_result": 0, "barrier_standard_error_eV": 0.13, "barrier_standard_error_is": "from these cells' scatter", "chemical_potentials_against_the_elements_eV": {"Zn": -0.98, "S": -0.98, "Ti": -1.57, "Ir": -0.52}, "cells": [{"contact_face": "(110)", "contact_strains_percent": [-1.1, -1.1], "area_angstrom2": 41.1, "formula": "Ir32S28Ti14Zn24", "electron_barrier_eV": 1.33, "hole_barrier_eV": 2.03, "interface_energy_J_per_m2": 1.06, "k_mesh": [4, 4, 1], "largest_force_eV_per_angstrom": 0.077, "relaxation_settled": true, "thickest_mixed_layer_angstrom": 0.0, "contact_atoms": 46, "contact_atoms_over_3.6_angstrom_from_the_semiconductors": 30, "structure_from_the_learned_potential": {"lattice_angstrom": [[3.81, 5.388, 0.0], [-3.81, 5.388, 0.0], [-1.903, -1.878, 41.144]], "species": ["Ti", "Ti", "Ir", "Ir", "Ir", "Ir", "Ir", "Ir", "Ir", "Ir", "Ti", "Ti", "S", "S", "S", "S", "Zn", "Zn", "Zn", "Zn", "S", "S", "Zn", "Zn", "S", "S", "S", "S", "Zn", "Zn", "S", "S", "Zn", "Zn", "S", "S", "Zn", "Zn", "S", "S", "Zn", "Zn", "S", "S", "Zn", "Zn", "S", "S", "Zn", "Zn", "S", "S", "Zn", "Zn", "S", "S", "Zn", "Zn", "Zn", "Zn", "S", "S", "S", "S", "Ti", "Ti", "Ti", "Ti", "Ir", "Ir", "Ir", "Ir", "Ir", "Ir", "Ir", "Ir", "Ti", "Ti", "Ir", "Ir", "Ir", "Ir", "Ti", "Ti", "Ir", "Ir", "Ir", "Ir", "Ir", "Ir", "Ti", "Ti", "Ir", "Ir", "Ir", "Ir", "Ir", "Ir"], "cartesian_positions_angstrom": [[-0.005, 0.728, -16.989], [-0.005, 6.116, -16.989], [-0.003, 3.419, -16.924], [-0.003, 8.807, -16.924], [1.901, 7.51, -15.574], [-1.909, 7.51, -15.573], [1.901, 4.796, -15.582], [-1.908, 4.796, -15.581], [-0.002, 0.746, -14.29], [-0.002, 6.134, -14.29], [-0.005, 8.974, -14.271], [-0.006, 3.586, -14.271], [-1.906, 6.977, -13.18], [1.904, 6.978, -13.18], [0.001, 4.09, -11.55], [0.002, 9.478, -11.55], [1.908, 2.862, -11.186], [-1.902, 2.862, -11.186], [0.001, 5.4, -9.589], [0.001, 10.788, -9.589], [1.907, 6.726, -9.483], [-1.903, 6.726, -9.483], [-1.903, 8.089, -7.585], [1.907, 8.089, -7.584], [0.002, 4.052, -7.66], [0.002, 9.44, -7.66], [-1.904, 6.73, -5.705], [1.905, 6.73, -5.705], [-3.809, 5.38, -5.723], [0.0, 5.38, -5.723], [0.0, 9.429, -3.81], [0.0, 4.041, -3.81], [1.905, 2.694, -3.81], [1.905, 8.082, -3.81], [-1.905, 6.735, -1.905], [1.905, 6.735, -1.905], [0.0, 0.0, -1.905], [0.0, 5.388, -1.905], [0.0, 9.429, 0.0], [0.0, 4.041, 0.0], [-1.905, 8.082, 0.0], [-1.905, 2.694, 0.0], [-1.905, 6.735, 1.905], [1.905, 6.735, 1.905], [-3.81, 5.388, 1.905], [0.0, 5.388, 1.905], [0.0, 9.429, 3.81], [0.0, 4.041, 3.81], [1.905, 2.694, 3.81], [-1.905, 2.694, 3.81], [-1.906, 6.748, 5.745], [1.906, 6.748, 5.745], [-3.81, 5.399, 5.692], [0.0, 5.402, 5.688], [-0.001, 4.023, 7.575], [-0.001, 9.409, 7.58], [-1.907, 8.054, 7.699], [1.904, 8.054, 7.699], [0.003, 5.375, 9.402], [0.003, 10.744, 9.425], [1.911, 6.808, 9.682], [-1.911, 6.808, 9.682], [0.001, 9.574, 11.432], [0.001, 4.242, 11.433], [0.007, 1.839, 11.831], [0.007, 7.159, 11.834], [-1.914, 4.262, 13.206], [1.916, 4.262, 13.206], [-1.905, 6.94, 13.35], [1.914, 6.94, 13.35], [0.002, 2.921, 14.595], [0.002, 8.304, 14.6], [0.002, 5.604, 14.622], [0.002, 0.215, 14.623], [-1.903, 4.247, 15.952], [1.906, 4.247, 15.952], [1.905, 6.952, 16.062], [-1.905, 6.952, 16.062], [0.001, 8.296, 17.337], [0.001, 2.908, 17.337], [0.0, 5.589, 17.336], [0.0, 0.202, 17.335], [-1.907, 4.248, 18.711], [1.903, 4.248, 18.711], [-1.904, 6.941, 18.717], [1.906, 6.941, 18.717], [-0.0, 5.59, 20.085], [-0.0, 0.202, 20.086], [-0.001, 2.898, 20.091], [-0.001, 8.286, 20.091], [1.902, 6.934, 21.45], [-1.908, 6.934, 21.45], [-1.904, 4.246, 21.452], [1.906, 4.246, 21.452], [-0.001, 2.885, 22.82], [-0.001, 8.273, 22.82], [-0.002, 0.195, 22.854], [-0.002, 5.583, 22.854]]}, "structure_relaxed_in_r2scan": {"lattice_angstrom": [[3.81, 5.388, 0.0], [-3.81, 5.388, 0.0], [-1.898, -1.825, 41.137]], "species": ["Ti", "Ti", "Ir", "Ir", "Ir", "Ir", "Ir", "Ir", "Ir", "Ir", "Ti", "Ti", "S", "S", "S", "S", "Zn", "Zn", "Zn", "Zn", "S", "S", "Zn", "Zn", "S", "S", "S", "S", "Zn", "Zn", "S", "S", "Zn", "Zn", "S", "S", "Zn", "Zn", "S", "S", "Zn", "Zn", "S", "S", "Zn", "Zn", "S", "S", "Zn", "Zn", "S", "S", "Zn", "Zn", "S", "S", "Zn", "Zn", "Zn", "Zn", "S", "S", "S", "S", "Ti", "Ti", "Ti", "Ti", "Ir", "Ir", "Ir", "Ir", "Ir", "Ir", "Ir", "Ir", "Ti", "Ti", "Ir", "Ir", "Ir", "Ir", "Ti", "Ti", "Ir", "Ir", "Ir", "Ir", "Ir", "Ir", "Ti", "Ti", "Ir", "Ir", "Ir", "Ir", "Ir", "Ir"], "cartesian_positions_angstrom": [[-0.002, 0.706, -16.97], [-0.002, 6.094, -16.97], [-0.002, 3.402, -16.905], [-0.002, 8.79, -16.905], [1.903, 7.484, -15.532], [-1.907, 7.484, -15.532], [1.903, 4.76, -15.549], [-1.907, 4.76, -15.549], [-0.002, 0.708, -14.252], [-0.002, 6.096, -14.252], [-0.002, 8.912, -14.261], [-0.002, 3.524, -14.261], [-1.907, 6.97, -13.191], [1.903, 6.97, -13.191], [-0.001, 4.11, -11.53], [-0.001, 9.498, -11.53], [1.904, 2.872, -11.21], [-1.906, 2.872, -11.21], [-0.001, 5.412, -9.588], [-0.001, 10.8, -9.588], [1.904, 6.74, -9.487], [-1.906, 6.74, -9.487], [-1.905, 8.096, -7.592], [1.905, 8.096, -7.592], [-0.0, 4.058, -7.652], [-0.0, 9.446, -7.652], [-1.905, 6.735, -5.707], [1.905, 6.735, -5.707], [-3.81, 5.383, -5.728], [-0.0, 5.383, -5.728], [0.0, 9.429, -3.81], [0.0, 4.041, -3.81], [1.905, 2.694, -3.81], [1.905, 8.082, -3.81], [-1.905, 6.735, -1.905], [1.905, 6.735, -1.905], [0.0, 0.0, -1.905], [0.0, 5.388, -1.905], [0.0, 9.429, 0.0], [0.0, 4.041, 0.0], [-1.905, 8.082, 0.0], [-1.905, 2.694, 0.0], [-1.905, 6.735, 1.905], [1.905, 6.735, 1.905], [-3.81, 5.388, 1.905], [0.0, 5.388, 1.905], [0.0, 9.429, 3.81], [0.0, 4.041, 3.81], [1.905, 2.694, 3.81], [-1.905, 2.694, 3.81], [-1.905, 6.736, 5.731], [1.906, 6.736, 5.731], [-3.809, 5.395, 5.695], [0.001, 5.397, 5.692], [0.001, 3.998, 7.557], [0.001, 9.382, 7.559], [-1.905, 8.033, 7.697], [1.907, 8.033, 7.697], [0.002, 5.341, 9.386], [0.002, 10.717, 9.396], [1.911, 6.766, 9.649], [-1.907, 6.766, 9.649], [0.005, 9.57, 11.41], [0.005, 4.211, 11.412], [0.008, 1.763, 11.863], [0.008, 7.121, 11.866], [-1.904, 4.293, 13.2], [1.915, 4.293, 13.2], [-1.901, 6.965, 13.362], [1.913, 6.965, 13.362], [0.006, 2.949, 14.59], [0.006, 8.335, 14.589], [0.006, 5.625, 14.61], [0.006, 0.238, 14.608], [-1.899, 4.281, 15.937], [1.91, 4.281, 15.937], [1.91, 6.978, 16.085], [-1.9, 6.978, 16.085], [0.005, 8.32, 17.346], [0.005, 2.932, 17.347], [0.005, 5.628, 17.344], [0.005, 0.24, 17.343], [-1.9, 4.278, 18.747], [1.91, 4.278, 18.747], [-1.9, 6.972, 18.711], [1.91, 6.972, 18.711], [0.005, 5.628, 20.105], [0.005, 0.24, 20.106], [0.005, 2.937, 20.102], [0.005, 8.325, 20.102], [1.91, 6.969, 21.461], [-1.9, 6.969, 21.461], [-1.9, 4.278, 21.469], [1.91, 4.278, 21.469], [0.005, 2.93, 22.848], [0.005, 8.318, 22.848], [0.005, 0.226, 22.85], [0.005, 5.614, 22.85]]}}, {"contact_face": "(110)", "contact_strains_percent": [-1.1, -1.1], "area_angstrom2": 61.6, "formula": "Ir48S43Ti20Zn38", "electron_barrier_eV": 1.58, "hole_barrier_eV": 1.78, "interface_energy_J_per_m2": 1.18, "k_mesh": [4, 4, 1], "largest_force_eV_per_angstrom": 0.043, "relaxation_settled": true, "thickest_mixed_layer_angstrom": 0.6, "contact_atoms": 68, "contact_atoms_over_3.6_angstrom_from_the_semiconductors": 43, "structure_from_the_learned_potential": {"lattice_angstrom": [[3.81, 5.388, 0.0], [-7.62, 5.388, 0.0], [1.929, 0.163, 41.917]], "species": ["Ti", "Ti", "Ti", "Ir", "Ir", "Ir", "Ir", "Ir", "Ir", "Ir", "Ir", "Ir", "Ti", "Ir", "Ti", "Ir", "Ti", "Ir", "S", "Zn", "Ti", "S", "S", "S", "S", "Zn", "S", "Zn", "Zn", "S", "Zn", "Zn", "S", "S", "Zn", "Zn", "Zn", "Zn", "S", "S", "S", "S", "S", "S", "Zn", "Zn", "Zn", "S", "S", "S", "Zn", "Zn", "Zn", "S", "S", "S", "Zn", "Zn", "Zn", "S", "S", "S", "Zn", "Zn", "Zn", "S", "S", "S", "Zn", "Zn", "Zn", "S", "S", "S", "Zn", "Zn", "Zn", "S", "S", "S", "Zn", "Zn", "Zn", "S", "S", "S", "Zn", "Zn", "Zn", "Zn", "Zn", "Zn", "S", "S", "S", "S", "S", "Ti", "Zn", "S", "S", "Ir", "Ir", "Ti", "Ti", "Ir", "Ti", "Ir", "Ir", "Ir", "Ir", "Ir", "Ir", "Ir", "Ir", "Ir", "Ti", "Ti", "Ti", "Ir", "Ir", "Ir", "Ir", "Ir", "Ir", "Ti", "Ti", "Ti", "Ir", "Ir", "Ir", "Ir", "Ir", "Ir", "Ir", "Ir", "Ir", "Ti", "Ti", "Ti", "Ir", "Ir", "Ir", "Ir", "Ir", "Ir", "Ir", "Ir", "Ir"], "cartesian_positions_angstrom": [[-3.477, 9.218, -17.796], [-2.17, 5.599, -17.756], [-0.931, 2.022, -17.742], [0.372, 6.502, -17.73], [1.623, 2.919, -17.711], [-4.758, 4.712, -17.708], [-4.07, 6.954, -16.432], [-1.524, 7.866, -16.411], [-2.83, 3.416, -16.357], [-6.654, 6.072, -16.334], [2.292, 5.141, -16.32], [-0.23, 4.233, -16.272], [0.35, 6.57, -15.145], [-2.185, 5.615, -15.077], [1.714, 2.794, -15.059], [-3.405, 9.166, -15.068], [-4.668, 4.857, -15.022], [-0.935, 2.08, -14.995], [-1.917, 7.661, -13.892], [-0.627, 4.246, -13.61], [-7.547, 5.612, -13.559], [-5.447, 6.618, -13.169], [1.703, 6.572, -13.122], [-3.741, 4.14, -11.565], [-3.819, 9.549, -11.463], [-1.839, 8.305, -11.431], [-0.024, 3.895, -11.411], [-5.639, 8.085, -11.33], [-2.04, 2.674, -11.242], [-1.904, 6.782, -9.652], [-3.787, 5.364, -9.619], [-0.048, 5.369, -9.566], [-5.684, 6.735, -9.466], [1.872, 6.676, -9.428], [-3.797, 10.806, -9.494], [-1.883, 8.077, -7.677], [-1.927, 2.694, -7.573], [-5.711, 8.106, -7.588], [-3.804, 4.064, -7.653], [-0.022, 4.039, -7.636], [-3.792, 9.428, -7.616], [-1.903, 6.748, -5.745], [-5.712, 6.738, -5.704], [-1.908, 1.333, -5.693], [-3.805, 5.388, -5.724], [-7.611, 5.387, -5.709], [-0.012, 5.384, -5.719], [-3.81, 4.041, -3.81], [-3.81, 9.429, -3.81], [0.0, 4.041, -3.81], [-1.905, 8.082, -3.81], [-5.715, 8.082, -3.81], [-1.905, 2.694, -3.81], [-1.905, 6.735, -1.905], [-5.715, 6.735, -1.905], [-1.905, 1.347, -1.905], [-3.81, 5.388, -1.905], [-3.81, 10.776, -1.905], [0.0, 5.388, -1.905], [-3.81, 4.041, 0.0], [-3.81, 9.429, 0.0], [0.0, 4.041, 0.0], [-1.905, 8.082, 0.0], [-5.715, 8.082, 0.0], [-1.905, 2.694, 0.0], [-1.905, 6.735, 1.905], [-5.715, 6.735, 1.905], [-1.905, 1.347, 1.905], [-3.81, 5.388, 1.905], [-7.62, 5.388, 1.905], [0.0, 5.388, 1.905], [-3.81, 4.041, 3.81], [-3.81, 9.429, 3.81], [0.0, 4.041, 3.81], [-1.905, 8.082, 3.81], [-5.715, 8.082, 3.81], [-1.905, 2.694, 3.81], [-1.927, 6.739, 5.743], [-5.715, 6.736, 5.695], [-1.883, 1.345, 5.723], [-3.825, 5.384, 5.7], [-7.603, 5.362, 5.747], [-0.0, 5.413, 5.698], [-3.832, 3.961, 7.548], [0.031, 4.067, 7.597], [-3.814, 9.457, 7.724], [-1.875, 2.721, 7.608], [-5.702, 8.063, 7.611], [-1.948, 8.046, 7.692], [-3.939, 5.305, 9.401], [0.039, 0.247, 9.467], [0.097, 5.411, 9.479], [-5.659, 6.794, 9.491], [-1.936, 6.582, 9.572], [-1.899, 1.506, 9.615], [-4.004, 3.707, 11.273], [0.348, 3.99, 11.366], [-1.766, 3.0, 11.727], [-2.16, 7.132, 11.806], [-3.883, 10.527, 12.105], [-4.572, 6.494, 12.291], [-2.857, 4.914, 13.1], [-4.043, 8.515, 13.264], [-0.13, 5.604, 13.266], [0.992, 2.327, 13.281], [-1.49, 1.239, 13.293], [-5.334, 3.99, 13.393], [-2.083, 7.086, 14.475], [-0.929, 3.542, 14.561], [-3.396, 2.62, 14.565], [1.687, 4.395, 14.655], [-4.717, 6.27, 14.648], [-7.213, 5.325, 14.652], [-0.252, 5.772, 15.916], [0.988, 2.186, 15.96], [-5.312, 3.974, 15.961], [-2.801, 4.882, 15.964], [-4.026, 8.454, 15.997], [-1.537, 1.293, 16.038], [-2.156, 7.112, 17.297], [-7.237, 5.325, 17.324], [-0.891, 3.539, 17.336], [-4.697, 6.227, 17.348], [1.646, 4.423, 17.353], [-3.43, 2.632, 17.313], [1.012, 2.18, 18.724], [-0.255, 5.776, 18.702], [-5.342, 3.981, 18.72], [-4.06, 8.469, 18.709], [-1.523, 1.283, 18.712], [-2.802, 4.877, 18.7], [-4.701, 6.227, 20.094], [1.654, 4.425, 20.091], [-3.433, 2.63, 20.064], [-7.24, 5.327, 20.09], [-0.891, 3.533, 20.075], [-2.156, 7.117, 20.06], [-1.536, 1.288, 21.433], [-2.802, 4.872, 21.434], [-4.068, 8.471, 21.444], [1.008, 2.186, 21.454], [-0.254, 5.774, 21.445], [-5.335, 3.975, 21.439], [-7.249, 5.328, 22.834], [-0.9, 3.53, 22.82], [-2.17, 7.113, 22.795], [1.648, 4.424, 22.847], [-3.432, 2.628, 22.834], [-4.703, 6.229, 22.817]]}, "structure_relaxed_in_r2scan": {"lattice_angstrom": [[3.81, 5.388, 0.0], [-7.62, 5.388, 0.0], [1.937, 0.158, 41.943]], "species": ["Ti", "Ti", "Ti", "Ir", "Ir", "Ir", "Ir", "Ir", "Ir", "Ir", "Ir", "Ir", "Ti", "Ir", "Ti", "Ir", "Ti", "Ir", "S", "Zn", "Ti", "S", "S", "S", "S", "Zn", "S", "Zn", "Zn", "S", "Zn", "Zn", "S", "S", "Zn", "Zn", "Zn", "Zn", "S", "S", "S", "S", "S", "S", "Zn", "Zn", "Zn", "S", "S", "S", "Zn", "Zn", "Zn", "S", "S", "S", "Zn", "Zn", "Zn", "S", "S", "S", "Zn", "Zn", "Zn", "S", "S", "S", "Zn", "Zn", "Zn", "S", "S", "S", "Zn", "Zn", "Zn", "S", "S", "S", "Zn", "Zn", "Zn", "S", "S", "S", "Zn", "Zn", "Zn", "Zn", "Zn", "Zn", "S", "S", "S", "S", "S", "Ti", "Zn", "S", "S", "Ir", "Ir", "Ti", "Ti", "Ir", "Ti", "Ir", "Ir", "Ir", "Ir", "Ir", "Ir", "Ir", "Ir", "Ir", "Ti", "Ti", "Ti", "Ir", "Ir", "Ir", "Ir", "Ir", "Ir", "Ti", "Ti", "Ti", "Ir", "Ir", "Ir", "Ir", "Ir", "Ir", "Ir", "Ir", "Ir", "Ti", "Ti", "Ti", "Ir", "Ir", "Ir", "Ir", "Ir", "Ir", "Ir", "Ir", "Ir"], "cartesian_positions_angstrom": [[-3.489, 9.226, -17.816], [-2.175, 5.607, -17.792], [-0.932, 2.008, -17.774], [0.364, 6.512, -17.702], [1.608, 2.929, -17.712], [-4.762, 4.712, -17.721], [-4.083, 6.942, -16.386], [-1.564, 7.866, -16.43], [-2.831, 3.424, -16.371], [-6.666, 6.064, -16.348], [2.28, 5.14, -16.329], [-0.245, 4.228, -16.275], [0.311, 6.594, -15.116], [-2.192, 5.618, -15.064], [1.679, 2.771, -15.07], [-3.436, 9.169, -15.06], [-4.714, 4.792, -15.059], [-0.976, 2.104, -14.962], [-1.827, 7.715, -13.945], [-0.564, 4.279, -13.598], [-7.55, 5.61, -13.55], [-5.438, 6.614, -13.175], [1.704, 6.521, -13.103], [-3.706, 4.147, -11.546], [-3.803, 9.549, -11.454], [-1.814, 8.349, -11.378], [-0.016, 3.879, -11.399], [-5.615, 8.071, -11.337], [-2.027, 2.65, -11.26], [-1.887, 6.782, -9.635], [-3.765, 5.366, -9.605], [-0.04, 5.363, -9.563], [-5.669, 6.727, -9.461], [1.882, 6.665, -9.428], [-3.783, 10.8, -9.49], [-1.875, 8.074, -7.665], [-1.92, 2.687, -7.576], [-5.706, 8.1, -7.59], [-3.794, 4.06, -7.643], [-0.016, 4.032, -7.631], [-3.786, 9.422, -7.612], [-1.899, 6.744, -5.738], [-5.71, 6.737, -5.704], [-1.904, 1.33, -5.692], [-3.804, 5.388, -5.725], [-7.608, 5.386, -5.713], [-0.008, 5.381, -5.722], [-3.81, 4.041, -3.81], [-3.81, 9.429, -3.81], [0.0, 4.041, -3.81], [-1.905, 8.082, -3.81], [-5.715, 8.082, -3.81], [-1.905, 2.694, -3.81], [-1.905, 6.735, -1.905], [-5.715, 6.735, -1.905], [-1.905, 1.347, -1.905], [-3.81, 5.388, -1.905], [-3.81, 10.776, -1.905], [0.0, 5.388, -1.905], [-3.81, 4.041, 0.0], [-3.81, 9.429, 0.0], [0.0, 4.041, 0.0], [-1.905, 8.082, 0.0], [-5.715, 8.082, 0.0], [-1.905, 2.694, 0.0], [-1.905, 6.735, 1.905], [-5.715, 6.735, 1.905], [-1.905, 1.347, 1.905], [-3.81, 5.388, 1.905], [-7.62, 5.388, 1.905], [0.0, 5.388, 1.905], [-3.81, 4.041, 3.81], [-3.81, 9.429, 3.81], [0.0, 4.041, 3.81], [-1.905, 8.082, 3.81], [-5.715, 8.082, 3.81], [-1.905, 2.694, 3.81], [-1.922, 6.738, 5.734], [-5.711, 6.733, 5.686], [-1.882, 1.345, 5.719], [-3.819, 5.387, 5.699], [-7.602, 5.37, 5.726], [0.002, 5.414, 5.696], [-3.826, 3.966, 7.546], [0.036, 4.065, 7.589], [-3.81, 9.446, 7.681], [-1.873, 2.72, 7.605], [-5.7, 8.066, 7.596], [-1.936, 8.045, 7.682], [-3.914, 5.312, 9.404], [0.045, 0.3, 9.334], [0.102, 5.404, 9.483], [-5.644, 6.791, 9.471], [-1.929, 6.598, 9.556], [-1.889, 1.505, 9.602], [-3.961, 3.732, 11.278], [0.348, 3.992, 11.368], [-1.753, 2.984, 11.728], [-2.162, 7.161, 11.806], [-3.867, 10.571, 12.208], [-4.575, 6.513, 12.328], [-2.857, 4.91, 13.115], [-4.055, 8.516, 13.277], [-0.19, 5.579, 13.285], [0.98, 2.282, 13.332], [-1.534, 1.258, 13.328], [-5.361, 3.997, 13.374], [-2.098, 7.079, 14.477], [-0.928, 3.526, 14.583], [-3.414, 2.614, 14.589], [1.658, 4.412, 14.646], [-4.7, 6.257, 14.658], [-7.23, 5.339, 14.653], [-0.273, 5.777, 15.961], [0.995, 2.184, 15.992], [-5.331, 3.97, 15.958], [-2.801, 4.867, 16.008], [-4.049, 8.463, 16.036], [-1.534, 1.3, 16.086], [-2.176, 7.122, 17.327], [-7.246, 5.323, 17.351], [-0.901, 3.529, 17.357], [-4.701, 6.23, 17.359], [1.646, 4.428, 17.354], [-3.443, 2.642, 17.323], [1.008, 2.183, 18.754], [-0.26, 5.776, 18.733], [-5.345, 3.982, 18.746], [-4.073, 8.467, 18.73], [-1.532, 1.28, 18.73], [-2.802, 4.876, 18.714], [-4.709, 6.225, 20.104], [1.647, 4.429, 20.108], [-3.439, 2.633, 20.086], [-7.246, 5.332, 20.104], [-0.898, 3.533, 20.091], [-2.164, 7.12, 20.08], [-1.538, 1.288, 21.454], [-2.802, 4.874, 21.44], [-4.066, 8.468, 21.456], [1.007, 2.186, 21.482], [-0.261, 5.771, 21.47], [-5.342, 3.973, 21.464], [-7.252, 5.336, 22.853], [-0.897, 3.535, 22.848], [-2.166, 7.117, 22.837], [1.634, 4.428, 22.869], [-3.438, 2.626, 22.831], [-4.709, 6.224, 22.845]]}}], "notes_on_the_results": {"notes": ["in cells 1 and 2 the two interfaces together are rich in the semiconductor's anions, as the search could choose among a face's endings and add atoms; a real contact with fewer to draw on could have another barrier", "the search could add or remove atoms at the chemical potentials given, as if from a reservoir, and the interface energy includes what that gained; had the two crystals been their only source, with pure elements left over, the same cells would give 2.75 J/m², or less if those elements reacted in turn", "the calculated gap is 0.2 to 0.4 eV narrower than the measured one"]}, "run_times": ["structure search with the learned potential PET-MAD, 4 runs (98 to 192 atoms): 499 to 945 s each on 16 vCPUs (AMD EPYC, Intel Xeon).", "r²SCAN relaxation in our DFT code, 2 runs (98 to 149 atoms): 135 to 283 s each on 16 vCPUs (AMD EPYC, Intel Xeon).", "r²SCAN single point in our DFT code (98 atoms): 244 s on 16 vCPUs (AMD EPYC).", "r²SCAN single point in our DFT code (149 atoms): 249 s on 16 vCPUs (AMD EPYC)."]}